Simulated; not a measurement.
{"formula": "GdH2", "space_group": "Fm-3m", "property": "surface energy and work function", "of": {"face": "(1 1 1)", "termination": "H, with Gd at 0.77 Å beneath it as cut"}, "method": {"name": "r²SCAN on a slab", "program": "dft", "known_error": "In our r²SCAN tests on four faces of Fe and Ni, work functions were 0.25 to 1.0 eV too low, and Fe's mean surface energy matched measurement; other magnets' are untested."}, "notes": ["The slab was started in the crystal's magnetic order, and no other was tried at the face.", "The surface stress is rough: in our test on one face of a metal, it went from 0.8 to 1.9 N/m with the mesh and the thickness.", "The moments are sizes, for each element's outermost atoms, however deep those lie. Each is within a sphere whose radius is about 0.4 of its atom's shortest bond, so a change in that bond at the face changes the value by that alone.", "The cut breaks 24.9 Gd–Gd (3.74 Å) and 16.6 Gd–H (2.29 Å) bonds per nm², for the two new faces together.", "The slab is bare and stoichiometric. A learned potential (PET-OMat, with Tb for Gd) chose its cut and starting positions, from which r²SCAN relaxed it. A reconstruction may have been missed, and no other thickness was tried.", "The remaining notes are on the crystal's structure and ground state.", "r²SCAN can choose the wrong magnetic order in a metal."], "caution": "Some of these results are doubtful; see the notes after them.", "values": {"surface_energy_J_per_m2": 0.79, "work_function_eV": 2.86, "tensile_surface_stress_averaged_over_directions_N_per_m": 1.0, "outer_atoms_move_out_from_slab_middle_A": {"H": 0.06}, "moment_within_spheres_of_topmost_atoms_μB": {"Gd": 6.91}, "their_moment_within_spheres_in_the_crystal_μB": {"Gd": 6.93}}, "structure": {"cell": {"a": 5.288}, "sites": [["Gd", "4a", 0, 0, 0], ["H", "8c", 0.25, 0.25, 0.25]], "relaxed_in": "r²SCAN", "starting_structure": "a measured one from the Crystallography Open Database", "slab": {"atoms": 12, "thickness_A": 12.2, "surface_cell": {"a": 3.73, "b": 3.73, "gamma": 120.0}}}, "ground_state": {"method": "r²SCAN", "program": "dft", "energy_above_hull_meV_per_atom": 0, "magnetic_order": "antiferromagnetic"}, "notes_on_the_results": {"notes": ["Those differ slightly, which adds to the error of any difference between the runs, and can by itself fail a check.", "The remaining notes are on the crystal's structure and ground state.", "In its magnetic order, a distortion strains the crystal by up to 0.3%, which is averaged out in the structure that is given."]}, "run_times": {"this_property": ["The learned potential PET-OMat, first guess at the structure, which DFT may not use (6 atoms): 7 s on 4 vCPUs (AMD EPYC).", "The learned potential PET-OMat, screening and relaxations of candidate slabs, 3 runs (at most 96 atoms): from 36 s (1 face) to 3.0 min (7 faces) on 16 vCPUs, summing to 4.8 min.", "r²SCAN relaxation in a fixed cell, 4 runs (spin-polarised, cell with vacuum): from 16 s (12 atoms, 100 k-points, 5 steps) to 3.6 min (48 atoms, 25 k-points, 6 steps) on 16 vCPUs (AMD EPYC), summing to 6.0 min.", "r²SCAN single point, 7 runs (spin-polarised): from 9 s (6 atoms, 2,475 k-points) to 5.8 min (48 atoms, 56 k-points, cell with vacuum) on 16 vCPUs (AMD EPYC), summing to 8.3 min.", "r²SCAN single point (48 atoms, 64 k-points, spin-polarised, cell with vacuum): 13 min on 16 vCPUs (AMD EPYC).", "Together these used 8.6 vCPU-hours.", "These runs were for 4 cuts of its faces together."]}}